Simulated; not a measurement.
{"formula": "Sr3WO6", "space_group": "Cc", "property": "Seebeck coefficient against doping and temperature", "of": {"carriers": "holes"}, "method": {"name": "Boltzmann equation at a constant relaxation time, on HSE06's bands without spin–orbit coupling, as our own script fitted them to its levels and r²SCAN's", "program": "The DFT code and BoltzTraP2 26.3.1", "known_error": "In our only tests with gaps over 1 eV in r²SCAN, on three oxides and TiCoSb, whose gaps reach 2.2 eV, it fell short of all 14 measured coefficients, typically by a third. Those tests were with spin–orbit coupling. Our checks add no k-points between the lines that a note describes, so a value can occasionally be off by several times what they show, above all where many bands cross near an edge, as in a supercell."}, "notes": ["Each mass is that of one parabolic band with as many holes and the same conductivity or Seebeck coefficient.", "The values without an axis are for grains of all orientations side by side. In so low a symmetry the axes are the conductivity's principal ones, which are found anew at each doping and temperature.", "While one sign of carrier conducts, the coefficient depends on how the relaxation time changes with energy, and not on its length. The second set of values has scattering in proportion to the density of states, which in doped crystals missed measurements by more, nearly always falling short, and sometimes had the wrong sign.", "Doping only moves the Fermi level in the static crystal's bands, which is crude at 10²¹ per cm³. Phonon drag and polarons are left out, and whether the crystal can be so doped or so heated isn't calculated.", "The remaining notes are on the crystal's structure and ground state.", "In a wide-gap oxide of Ti, V, Nb, Ta, Mo or W, the gap in r²SCAN is typically 0 to 15% below the measured edge of absorption, by our tests."], "caution": "Some of these results are doubtful; see the notes after them.", "structure": {"cell": {"a": 10.074, "b": 17.693, "c": 10.182, "beta": 108.66}, "sites": [["Sr", "4a", 0, 0.0674, 0], ["Sr", "4a", 0.0606, 0.259, 0.8729], ["Sr", "4a", 0.0664, 0.1046, 0.3821], ["Sr", "4a", 0.1001, 0.4251, 0.4006], ["Sr", "4a", 0.3269, 0.4051, 0.124], ["Sr", "4a", 0.335, 0.2645, 0.6063], ["Sr", "4a", 0.3382, 0.0918, 0.1838], ["Sr", "4a", 0.4192, 0.223, 0.9697], ["Sr", "4a", 0.4344, 0.0756, 0.5438], ["W", "4a", 0.2027, 0.0846, 0.7504], ["W", "4a", 0.2052, 0.4179, 0.7557], ["W", "4a", 0.2107, 0.2542, 0.2606], ["O", "4a", 0.0429, 0.382, 0.6104], ["O", "4a", 0.049, 0.0235, 0.7591], ["O", "4a", 0.0768, 0.156, 0.6282], ["O", "4a", 0.0905, 0.4148, 0.8762], ["O", "4a", 0.0923, 0.1701, 0.1723], ["O", "4a", 0.1028, 0.3165, 0.1215], ["O", "4a", 0.1184, 0.2708, 0.393], ["O", "4a", 0.1503, 0.4805, 0.1982], ["O", "4a", 0.2006, 0.137, 0.9156], ["O", "4a", 0.2052, 0.0276, 0.5826], ["O", "4a", 0.2728, 0.316, 0.8165], ["O", "4a", 0.3098, 0.4119, 0.6287], ["O", "4a", 0.3197, 0.1755, 0.3923], ["O", "4a", 0.3421, 0.333, 0.3598], ["O", "4a", 0.3403, 0.0122, 0.8515], ["O", "4a", 0.3435, 0.2375, 0.1661], ["O", "4a", 0.3542, 0.4579, 0.9083], ["O", "4a", 0.3646, 0.1434, 0.7425]], "relaxed_in": "r²SCAN", "starting_structure": "a calculated one from the Materials Project"}, "values": {"net_doping_per_cm3": [1e+18, 1e+19, 1e+20, 1e+21], "seebeck_coefficient_microvolt_per_K": {"300 K": [733, 534, 335, 128], "600 K": [790, 591, 393, 197], "900 K": [846, 647, 449, 256]}, "seebeck_coefficient_with_scattering_by_density_of_states_microvolt_per_K": {"300 K": [712, 513, 316, 121], "600 K": [773, 574, 376, 179], "900 K": [821, 623, 425, 230]}, "seebeck_coefficient_by_axis_microvolt_per_K": {"best conducting": {"300 K": [730, 532, 333, 127], "600 K": [788, 590, 392, 197], "900 K": [846, 648, 450, 257]}, "second": {"300 K": [728, 530, 330, 122], "600 K": [799, 601, 402, 204], "900 K": [852, 654, 455, 260]}, "third": {"300 K": [742, 544, 345, 137], "600 K": [782, 584, 385, 189], "900 K": [838, 639, 441, 248]}}, "conductivity_over_relaxation_time_1e18_per_ohm_m_s": {"300 K": [0.00078, 0.0078, 0.076, 0.62], "600 K": [0.00046, 0.0046, 0.045, 0.4], "900 K": [0.00035, 0.0035, 0.035, 0.33]}, "conductivity_over_relaxation_time_by_axis_1e18_per_ohm_m_s": {"best conducting": {"300 K": [0.0011, 0.011, 0.11, 0.88], "600 K": [0.00064, 0.0064, 0.063, 0.56], "900 K": [0.00049, 0.0049, 0.049, 0.46]}, "second": {"300 K": [0.00064, 0.0064, 0.063, 0.51], "600 K": [0.00037, 0.0037, 0.037, 0.33], "900 K": [0.0003, 0.003, 0.029, 0.28]}, "third": {"300 K": [0.00059, 0.0059, 0.058, 0.49], "600 K": [0.00036, 0.0036, 0.035, 0.31], "900 K": [0.00026, 0.0026, 0.026, 0.24]}}, "fermi_level_below_the_valence_band_top_eV": {"300 K": [-0.18, -0.12, -0.06, 0.0], "600 K": [-0.4, -0.29, -0.17, -0.04], "900 K": [-0.64, -0.46, -0.28, -0.1]}, "conductivity_mass_in_electron_masses": {"300 K": [36, 36, 37, 45], "600 K": [62, 62, 63, 71], "900 K": [81, 81, 81, 86]}, "seebeck_mass_in_electron_masses": {"300 K": [6.4, 6.4, 6.3, 4.9], "600 K": [5.0, 5.0, 4.9, 4.7], "900 K": [5.1, 5.1, 5.1, 5.1]}, "highest_power_factor_over_relaxation_time_1e10_W_per_m_K2_s": {"300 K": 1.3, "600 K": 1.6, "900 K": 2.1}, "doping_at_that_power_factor_per_cm3": {"300 K": 5e+20, "600 K": 1e+21, "900 K": 1e+21}, "seebeck_coefficient_at_that_power_factor_microvolt_per_K": {"300 K": 200, "600 K": 197, "900 K": 256}, "gap_of_these_bands_eV": 4.57}, "ground_state": {"method": "r²SCAN", "program": "dft", "energy_above_hull_meV_per_atom": 0, "magnetic_order": "none"}, "notes_on_the_results": {"notes": ["The holes are so heavy that they may hop rather than move in bands, which the calculation assumes.", "The bands are r²SCAN's, corrected by a fit to HSE06's own levels at 33 k-points. Near the edges the fit misses a point that is left out of it by about 2 meV, on average.", "The bands have a gap of 4.57 eV, against a gap of 3.53 eV in r²SCAN.", "Within 0.3 eV of their top, the valence bands have maxima at Γ (one valley, shared by 2 bands), at the zone-boundary point k = (0.5, 0.5, 0) (one valley, 0.14 eV lower), at Γ (one valley, 0.15 eV lower), at Γ (one valley, 0.18 eV lower) and further off at other points. Here k is in the reciprocal axes of the conventional cell. Valleys with a barrier of under 15 meV between them count as one. Where two bands cross, the interpolation can make the crossing look like a valley.", "These bands leave out spin–orbit coupling, which in so large a cell could need more than the 108 GiB of memory that we gave a run. It would change the coefficient wherever it splits or moves a band's edge, and may well split the holes', which several bands share. In the DFT code's r²SCAN, the bands have a gap of 3.48 eV with it, and a gap of 3.53 eV without.", "The sums count the calculated bands' states within 1.2 eV of the band edges, with BoltzTraP2's limit on the Fermi function's argument (fd._FD_XMAX) set to 60. For the second set, our script finds the mean squared velocity at each energy in bins of 0.005 meV, on up to eight randomly shifted k-meshes.", "BoltzTraP2 interpolated the bands from 285 k-points that symmetry leaves distinct, and misses further points near the edges by about 1 meV. The crystal's lattice planes lie up to 9.6 Å apart, so each k-point near a band edge was put on a line of 16 across the zone, at right angles to those planes. As a check, the sums were repeated with lines of half as many, and with a Fourier series that is smoother from one line to the next, each time with other random shifts. That changes the given tables of Seebeck coefficients and conductivities by 2% or less, with a coefficient's size taken as at least 86 μV/K and at most 500.", "The highest power factor is sought among the dopings of 10¹⁷ to 10²¹ per cm³ that give the coefficient the carriers' own sign, and leave the Fermi level within 0.5 eV of the gap. At 600 and 900 K it is still rising at one of those limits."]}, "run_times": {"this_property": ["r²SCAN single point with band energies, 4 runs (60 atoms, 18 k-points): from 19 s (bands at 3 k-points) to 79 s (bands at 48 k-points) on 16 vCPUs (AMD EPYC), summing to 3.6 min.", "Gaussian-process model of a hybrid's correction to the bands, 3 runs: 1 to 2 s each on 4 vCPUs (AMD EPYC), summing to 4 s.", "HSE06 single point with band energies, 5 runs (60 atoms, 5 k-points, bands at 6 k-points, light settings): 52 to 57 s each on 32 vCPUs (AMD EPYC), summing to 4.5 min.", "r²SCAN single point with band energies, 4 runs (60 atoms, 18 k-points): from 2.2 min to 6.0 min (both of those: bands at 52 k-points) on 16 vCPUs (Intel Xeon), summing to 17 min.", "BoltzTraP2, band interpolation and Boltzmann transport, 3 runs (60 atoms, 59 bands): from 33 s (145 irreducible k-points) to 36 s (285 irreducible k-points) on 4 vCPUs (AMD EPYC), summing to 1.7 min.", "BoltzTraP2, band interpolation and search for valleys (60 atoms, 59 bands, 85 irreducible k-points): 3 s on 4 vCPUs (AMD EPYC).", "Together these used 8.1 vCPU-hours."]}}